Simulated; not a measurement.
{"formula": "RuMo2S4", "space_group": "P-1", "property": "surface energy and band edges", "of": {"face": "(0 0 1)", "termination": "S, with S at 0.66 Å and Ru at 0.74 Å beneath it as cut"}, "method": {"name": "r²SCAN on a slab, with HSE06 for the band edges that are marked so", "program": "dft", "known_error": "In our tests on ten faces, ionisation energies were on average 0.4 eV off in HSE06 and 0.8 in r²SCAN, and up to 1.1 and 1.7 too low (MgO), and seven faces' affinities 0.3 and 0.4 eV off on average, and up to 0.9 and 1.2; the surface energy is untested."}, "notes": ["The cut breaks 4.8 Ru–S (2.50 Å) bonds per nm², for the two new faces together.", "The slab is bare and stoichiometric. A learned potential (PET-OMat) chose its cut and starting positions, from which r²SCAN relaxed it, with its middle held. A reconstruction may have been missed."], "values": {"surface_energy_J_per_m2": 0.29, "ionisation_energy_eV": 5.6, "electron_affinity_eV": 4.92, "ionisation_energy_hse06_eV": 5.8, "electron_affinity_hse06_eV": 4.73, "gap_at_face_eV": 0.68, "tensile_surface_stress_averaged_over_directions_N_per_m": 0.2, "outer_atoms_move_out_from_slab_middle_A": {"S": 0.01}}, "structure": {"cell": {"a": 6.477, "b": 6.471, "c": 6.571, "alpha": 94.48, "beta": 91.82, "gamma": 93.96}, "sites": [["Ru", "2i", 0.0918, 0.4474, 0.2662], ["Mo", "2i", 0.0442, 0.2298, 0.9043], ["Mo", "2i", 0.2697, 0.5887, 0.9448], ["S", "2i", 0.1222, 0.8674, 0.7773], ["S", "2i", 0.2101, 0.3819, 0.6205], ["S", "2i", 0.2814, 0.7726, 0.279], ["S", "2i", 0.3661, 0.276, 0.1142]], "relaxed_in": "r²SCAN", "starting_structure": "a guess, made by putting other elements into another crystal's structure, and relaxing or resizing it with learned potentials", "slab": {"atoms": 42, "thickness_A": 19.6, "surface_cell": {"a": 6.48, "b": 6.47, "gamma": 94.0}}}, "ground_state": {"method": "r²SCAN", "program": "dft", "energy_above_hull_meV_per_atom": 5, "magnetic_order": "none"}, "notes_on_the_results": {"notes": ["The band edges in HSE06 rest on its gap for the crystal, of 1.07 eV. In our tests on eight semiconductors of Ru or Ir, HSE06's gaps were 0.3 eV wider than measured on average, and r²SCAN's were the nearer in six.", "The remaining notes are on the crystal's structure and ground state.", "At its size, the gap in r²SCAN is typically 20 to 40% too narrow, by our tests, and can be under half the real one."]}, "run_times": {"this_property": ["The learned potential PET-OMat, first guess at the structure, which DFT may not use (14 atoms): 13 s on 4 vCPUs (Intel Xeon).", "The learned potential PET-OMat, screening and relaxations of candidate slabs, 3 runs (at most 128 atoms): from 44 s (1 face) to 3.2 min (15 faces) on 16 vCPUs, summing to 4.9 min.", "r²SCAN relaxation in a fixed cell, 6 runs (16 k-points, cell with vacuum): from 17 s (28 atoms, 5 steps) to 34 s (42 atoms, 4 steps) on 16 vCPUs (AMD EPYC), summing to 2.6 min.", "r²SCAN single point, 12 runs: from 7 s (28 atoms, 9 k-points, cell with vacuum) to 30 s (42 atoms, 25 k-points, cell with vacuum) on 16 vCPUs (AMD EPYC), summing to 3.1 min.", "r²SCAN single point with band energies, 4 runs: from 7 s (14 atoms, 90 k-points, bands at 1 k-point) to 48 s (42 atoms, 25 k-points, bands at 20 k-points, cell with vacuum) on 16 vCPUs (AMD EPYC), summing to 2.1 min.", "r²SCAN single point with band energies (14 atoms, 54 k-points, bands at 1 k-point): 8 s on 4 vCPUs (AMD EPYC).", "HSE06 single point with band energies (14 atoms, 54 k-points, bands at 1 k-point): 19 s on 16 vCPUs (AMD EPYC).", "HSE06 single point, 4 runs: from 23 s (14 atoms, 54 k-points) to 54 s (28 atoms, 9 k-points, cell with vacuum) on 16 vCPUs, summing to 2.6 min.", "Together these used 4.2 vCPU-hours.", "These runs were for 3 cuts of its faces together."]}}